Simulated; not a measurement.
{"material": "amorphous SiO₂/largely crystalline HfO₂ with an oxide layer of 50% W and 50% Zr, at 10.9×10¹⁴ cations/cm²", "family": "thinner and thicker dipole layers between amorphous silica and largely crystalline hafnia", "design": {"dopant": "Zr", "codopant": "W", "share": 50, "cations": 12}, "added_cations_1e14_per_cm2": {"W": 5.44, "Zr": 5.44}, "method": "Learned potentials made this structure. NEP89 quenched the two films, and PET-MAD relaxed them, and then, with every mass set to 25 u, melted the middle of the stack at 5000 K, held it at 3200 K for 4.5 ps, cooled it to 1400 K in 9 ps and then to 100 K, and relaxed it. r²SCAN at 500 eV (PAW, Γ point, dipole correction) then relaxed it for up to 12 steps, towards 0.12 eV/Å. Atoms tagged 0 stayed where the potentials put them, and those tagged 2 moved as one body. The undoped stacks' and crystalline oxides' values were calculated beforehand in the DFT code, with the same PAW files. A threshold shift is the vacuum step of a blank, which is the same stack with a layer of HfO₂, less this stack's. The blank's layer has as many cations as this one. What HSE06 adds to the blank is taken from a blank with eight. No cell was tested for whether bonds still join the silica to the hafnia.", "check_against_measurements": "At this dose the method failed its check. With La, Al and Y, mean shifts from the blank were 0.37 V off, where predicting no shift gives 0.29, though the three came out in the measured order. From the stack with no layer, which wasn't the check's zero, they were 0.20 V off. The measured values were interpolated or scaled from other doses, and the other elements and quantities are unchecked at this one. No measured shift was compared for W. No measured shift was compared for Zr.", "limits": "There is no silicon channel, gate metal or fixed charge, and the layer was put at the interface by hand. The potentials have no explicit long-range electrostatics. PET-MAD's energies favour large dipoles more than r²SCAN's do, so it probably exaggerates differences between layers. The slab's free faces can set its gap. The melt's height is fixed by an assumed volume for each oxide, which the added thickness mostly repeats.", "note": "This is one small glass. Its step scatters from glass to glass by 0.6 to 1.2 V, depending on the layer, so only the mean of many is a prediction. A state's shares are as the DFT code divides it among the atoms, and another division would give other shares.", "zero_of_the_shifts": "The blank only adds HfO₂ to HfO₂, which should shift nothing, yet its vacuum step lies 0.41 ± 0.05 V from that of the stack with no layer, for an unknown cause. So the zero of these shifts is unsure by about that much, and those from the blank were mostly more negative than the measured ones. This layer's mean shift is negative from the blank and positive from the stack with no layer, so the calculation doesn't show which way it moves a threshold.", "threshold_shift_of_all_cells_V": {"mean": -0.16, "standard_error": 0.068, "cells": 128, "mean_from_the_stack_with_no_layer": 0.25}, "r2SCAN": {"vacuum_step_hafnia_less_silica_eV": -1.229, "slab_gap_eV": 2.867, "highest_filled_state_shares": {"O": 0.95, "Si": 0.0, "Hf": 0.05, "W": 0.0, "Zr": 0.0}, "lowest_empty_state_shares": {"O": 0.39, "Si": 0.01, "Hf": 0.0, "W": 0.58, "Zr": 0.02}, "threshold_shift_V": 0.485, "largest_force_left_eV_per_angstrom": 0.215, "dopants": {"W": {"effective_coordination_number": 4.58, "oxygen_bond_angstrom": 1.833, "share_of_its_oxygens_on_Si": 0.24, "share_of_its_oxygens_on_Hf": 0.16}, "Zr": {"effective_coordination_number": 5.22, "oxygen_bond_angstrom": 2.063, "share_of_its_oxygens_on_Si": 0.24, "share_of_its_oxygens_on_Hf": 0.38}}, "Si_O_Si_bridges": 42, "oxygens_on_one_Si": 12, "O_O_bonds": 0}, "structure_from_the_learned_potentials": {"cell_angstrom": [10.5, 10.5, 32.0], "elements": "O O O Si O Si O Si O O O Si Si O Si O Si O O Si O O O Si Si O O O Si Si O Si O Si O Si O Si O Si O O Si O Si O O O O Si O O O O O O O O O O Si O Si O Si O O O O O Si O Hf Hf O Hf O O O O O O Hf O Hf Hf O Hf O Hf O O O O O Hf Hf Hf O O Hf O Hf O O O O Hf Hf O O O Hf O O O Hf O O Hf O O O Hf O O O O O O Hf O Hf O O O Hf O O Hf O O Hf O O W Zr O O Zr O O O O O O O O O O O O O Zr O O Zr O O O W O O O O W O W O Zr Zr O O W O W", "tags": "111010011010001111101001000000111001010101100100101101010011110010001110222112122122121111221112111212121121212122121122212221212111212212121221111111111111111111111111111111111111111111", "positions_angstrom": [[2.952, 5.514, 10.163], [3.015, 2.833, 10.554], [4.588, 0.35, 10.081], [3.048, 6.274, 8.715], [6.196, 6.364, 10.34], [3.704, 4.766, 6.25], [3.866, 1.414, 7.761], [2.13, 1.69, 11.301], [9.47, 8.089, 12.091], [5.513, 8.206, 5.636], [2.267, 5.977, 17.344], [8.765, 9.824, 6.568], [5.03, 0.634, 8.577], [2.208, 0.648, 5.812], [2.702, 8.791, 13.049], [7.469, 1.165, 14.103], [5.68, 7.458, 9.281], [5.97, 9.62, 14.672], [8.788, 1.834, 10.0], [8.962, 6.721, 6.759], [2.51, 1.393, 12.81], [8.94, 5.704, 8.039], [10.147, 10.12, 5.724], [9.443, 7.548, 13.61], [7.987, 1.631, 8.555], [7.657, 6.452, 5.789], [0.04, 3.918, 9.196], [5.44, 9.821, 7.686], [5.764, 9.775, 6.079], [8.961, 4.293, 8.836], [10.307, 10.114, 15.854], [6.045, 0.533, 13.775], [0.497, 1.496, 8.752], [3.611, 1.467, 6.16], [2.461, 5.691, 5.647], [5.142, 9.806, 11.185], [8.666, 0.412, 7.758], [7.302, 5.558, 13.792], [1.766, 6.825, 7.894], [0.914, 0.023, 9.261], [6.324, 6.992, 7.833], [8.003, 4.462, 10.131], [3.766, 4.226, 10.799], [6.371, 1.542, 8.628], [6.106, 6.777, 6.227], [1.449, 8.893, 12.055], [8.414, 3.063, 7.906], [5.112, 5.533, 5.824], [2.102, 0.369, 10.319], [1.471, 6.856, 6.285], [5.958, 8.77, 10.22], [10.321, 9.744, 10.201], [4.819, 0.511, 5.484], [3.843, 4.552, 12.382], [8.879, 8.308, 7.164], [5.33, 3.995, 10.372], [3.632, 4.993, 7.871], [3.628, 3.132, 5.838], [3.989, 9.221, 12.158], [6.962, 4.651, 15.144], [10.43, 9.385, 11.785], [6.105, 0.105, 12.207], [1.202, 9.896, 6.23], [1.726, 8.403, 5.751], [6.61, 4.892, 10.816], [1.096, 9.805, 7.835], [4.09, 7.516, 8.914], [7.354, 10.024, 5.751], [6.84, 4.854, 12.428], [0.415, 7.794, 14.251], [10.337, 2.425, 9.881], [10.402, 6.494, 6.018], [4.198, 9.306, 26.082], [9.455, 9.302, 26.094], [5.345, 0.554, 26.516], [3.302, 9.293, 22.392], [1.817, 4.082, 22.789], [0.419, 2.302, 24.698], [9.615, 0.564, 22.561], [5.67, 5.805, 24.697], [5.341, 4.056, 26.512], [7.169, 9.226, 20.818], [4.194, 5.803, 26.082], [8.201, 2.302, 24.511], [5.862, 0.571, 20.848], [1.536, 0.554, 24.98], [7.082, 4.08, 22.916], [0.562, 7.538, 21.208], [1.005, 5.061, 13.57], [8.538, 5.798, 22.432], [0.422, 9.303, 24.699], [8.196, 5.805, 24.511], [1.835, 0.515, 22.583], [1.831, 0.415, 19.242], [4.383, 0.586, 22.393], [1.531, 7.552, 24.976], [5.941, 4.024, 21.294], [3.241, 2.297, 22.303], [7.054, 7.57, 22.869], [2.905, 0.558, 26.455], [3.218, 9.305, 19.039], [0.098, 7.548, 26.51], [3.257, 5.759, 22.425], [5.341, 7.554, 26.513], [4.394, 4.02, 22.648], [7.052, 0.52, 22.756], [8.159, 0.554, 26.473], [5.924, 7.553, 21.234], [4.196, 2.303, 26.084], [4.392, 7.491, 22.619], [2.944, 5.8, 24.493], [4.641, 2.424, 20.645], [1.532, 4.052, 24.977], [2.95, 9.314, 24.495], [3.416, 3.836, 18.489], [5.676, 9.306, 24.703], [8.518, 2.243, 22.401], [9.591, 4.002, 22.611], [2.901, 4.055, 26.451], [9.453, 2.299, 26.094], [0.416, 5.8, 24.694], [2.157, 5.722, 20.693], [8.156, 7.554, 26.468], [6.786, 4.054, 24.993], [0.098, 4.05, 26.512], [7.122, 2.385, 20.96], [2.948, 2.301, 24.494], [9.658, 0.277, 18.887], [2.902, 7.556, 26.445], [9.567, 7.577, 22.681], [8.508, 9.354, 22.374], [2.015, 2.494, 20.688], [9.45, 5.8, 26.093], [4.364, 5.319, 15.461], [8.155, 4.053, 26.467], [8.205, 9.311, 24.512], [0.53, 0.589, 20.837], [0.102, 0.551, 26.515], [1.834, 7.472, 22.841], [6.79, 0.555, 24.997], [10.496, 4.751, 16.208], [5.675, 2.304, 24.704], [6.786, 7.555, 24.994], [4.724, 5.717, 20.785], [7.156, 5.787, 20.936], [0.967, 8.817, 15.799], [3.199, 1.913, 18.786], [10.083, 9.27, 20.939], [0.323, 4.576, 18.849], [0.533, 4.037, 21.076], [10.487, 7.455, 16.639], [6.956, 0.965, 18.873], [4.687, 9.194, 20.826], [0.588, 2.299, 11.295], [9.477, 3.182, 13.957], [7.588, 9.422, 16.944], [5.618, 5.239, 17.93], [9.95, 2.307, 20.781], [2.138, 8.995, 17.149], [2.436, 3.583, 14.909], [3.07, 1.437, 16.837], [3.025, 7.31, 13.586], [4.104, 7.564, 18.787], [3.587, 5.667, 19.072], [5.312, 7.616, 16.311], [10.004, 0.044, 12.852], [3.049, 5.376, 13.897], [10.012, 5.814, 21.0], [8.855, 6.045, 13.701], [0.609, 7.22, 19.086], [0.577, 5.994, 17.779], [6.419, 6.893, 14.166], [2.305, 9.63, 14.49], [2.176, 8.883, 20.743], [8.444, 8.52, 14.5], [0.476, 3.808, 14.764], [4.801, 1.378, 14.304], [5.899, 5.775, 16.28], [0.729, 1.926, 15.116], [9.399, 1.138, 14.397], [2.893, 1.527, 14.865], [8.624, 1.585, 16.554], [4.496, 0.354, 19.064], [8.27, 0.434, 17.843], [7.587, 6.788, 16.489], [6.916, 8.322, 15.571]]}, "structure_after_r2SCAN": {"cell_angstrom": [10.5, 10.5, 32.0], "elements": "O O O Si O Si O Si O O O Si Si O Si O Si O O Si O O O Si Si O O O Si Si O Si O Si O Si O Si O Si O O Si O Si O O O O Si O O O O O O O O O O Si O Si O Si O O O O O Si O Hf Hf O Hf O O O O O O Hf O Hf Hf O Hf O Hf O O O O O Hf Hf Hf O O Hf O Hf O O O O Hf Hf O O O Hf O O O Hf O O Hf O O O Hf O O O O O O Hf O Hf O O O Hf O O Hf O O Hf O O W Zr O O Zr O O O O O O O O O O O O O Zr O O Zr O O O W O O O O W O W O Zr Zr O O W O W", "tags": "111010011010001111101001000000111001010101100100101101010011110010001110222112122122121111221112111212121121212122121122212221212111212212121221111111111111111111111111111111111111111111", "positions_angstrom": [[2.942, 5.497, 10.156], [2.982, 2.786, 10.419], [4.611, 0.299, 10.082], [3.048, 6.274, 8.715], [6.119, 6.313, 10.359], [3.704, 4.766, 6.25], [3.866, 1.414, 7.761], [2.159, 1.639, 11.223], [9.592, 7.794, 11.903], [5.513, 8.206, 5.636], [2.251, 5.456, 17.315], [8.765, 9.824, 6.568], [5.03, 0.634, 8.577], [2.208, 0.648, 5.812], [2.805, 8.519, 12.902], [7.616, 0.866, 14.102], [5.683, 7.421, 9.27], [6.079, 9.331, 14.537], [8.79, 1.834, 10.002], [8.962, 6.721, 6.759], [2.615, 1.326, 12.702], [8.94, 5.704, 8.039], [10.147, 10.12, 5.724], [9.553, 7.217, 13.411], [7.987, 1.631, 8.555], [7.657, 6.452, 5.789], [0.04, 3.918, 9.196], [5.44, 9.821, 7.686], [5.764, 9.775, 6.079], [8.961, 4.293, 8.836], [10.49, 9.691, 15.793], [6.176, 0.308, 13.739], [0.488, 1.471, 8.767], [3.611, 1.467, 6.16], [2.461, 5.691, 5.647], [5.214, 9.721, 11.127], [8.666, 0.412, 7.758], [7.402, 5.226, 13.606], [1.766, 6.825, 7.894], [0.906, -0.01, 9.251], [6.324, 6.992, 7.833], [7.98, 4.463, 10.09], [3.75, 4.163, 10.692], [6.371, 1.542, 8.628], [6.106, 6.777, 6.227], [1.593, 8.591, 11.842], [8.414, 3.063, 7.906], [5.112, 5.533, 5.824], [2.111, 0.297, 10.287], [1.471, 6.856, 6.285], [6.06, 8.741, 10.141], [10.352, 9.619, 10.138], [4.819, 0.511, 5.484], [3.912, 4.375, 12.294], [8.879, 8.308, 7.164], [5.286, 3.938, 10.173], [3.632, 4.993, 7.871], [3.628, 3.132, 5.838], [4.106, 9.02, 12.073], [7.121, 4.254, 14.915], [10.56, 9.093, 11.659], [6.189, -0.012, 12.154], [1.202, 9.896, 6.23], [1.726, 8.403, 5.751], [6.546, 4.806, 10.707], [1.096, 9.805, 7.835], [4.09, 7.516, 8.914], [7.354, 10.024, 5.751], [6.777, 4.583, 12.294], [0.542, 7.47, 14.019], [10.34, 2.42, 9.883], [10.402, 6.494, 6.018], [4.232, 8.526, 25.78], [9.488, 8.521, 25.792], [5.378, -0.227, 26.214], [3.309, 8.523, 22.08], [1.851, 3.329, 22.5], [0.452, 1.521, 24.395], [9.653, -0.191, 22.254], [5.704, 5.025, 24.394], [5.374, 3.276, 26.209], [7.22, 8.46, 20.504], [4.228, 5.022, 25.779], [8.234, 1.521, 24.209], [5.947, -0.177, 20.655], [1.569, -0.227, 24.677], [7.117, 3.342, 22.622], [0.59, 6.766, 20.913], [1.13, 4.764, 13.449], [8.534, 5.047, 22.125], [0.455, 8.523, 24.396], [8.229, 5.025, 24.208], [1.876, -0.272, 22.263], [2.107, -0.389, 19.155], [4.427, -0.162, 22.198], [1.564, 6.772, 24.673], [5.969, 3.262, 21.017], [3.292, 1.523, 22.042], [7.068, 6.791, 22.523], [2.938, -0.222, 26.152], [3.465, 8.557, 18.768], [0.131, 6.767, 26.207], [3.283, 5.0, 22.133], [5.374, 6.773, 26.21], [4.423, 3.233, 22.38], [7.102, -0.262, 22.461], [8.192, -0.227, 26.17], [5.915, 6.801, 20.841], [4.229, 1.522, 25.781], [4.416, 6.74, 22.264], [2.977, 5.02, 24.19], [4.71, 1.597, 20.415], [1.565, 3.271, 24.674], [2.983, 8.534, 24.192], [3.805, 3.145, 18.337], [5.709, 8.526, 24.4], [8.586, 1.503, 22.123], [9.634, 3.25, 22.356], [2.934, 3.274, 26.148], [9.486, 1.519, 25.791], [0.449, 5.02, 24.391], [2.172, 5.007, 20.372], [8.189, 6.774, 26.165], [6.82, 3.274, 24.691], [0.131, 3.27, 26.209], [7.177, 1.65, 20.72], [2.982, 1.521, 24.191], [9.94, -0.38, 18.647], [2.935, 6.775, 26.142], [9.606, 6.811, 22.384], [8.55, 8.572, 22.064], [2.098, 1.807, 20.384], [9.483, 5.019, 25.79], [4.535, 5.046, 15.41], [8.188, 3.272, 26.165], [8.238, 8.531, 24.209], [0.574, -0.148, 20.539], [0.135, -0.23, 26.212], [1.863, 6.698, 22.554], [6.824, -0.226, 24.694], [10.356, 4.374, 15.969], [5.708, 1.523, 24.401], [6.819, 6.774, 24.692], [4.729, 4.905, 20.566], [7.169, 5.013, 20.612], [1.13, 8.361, 15.629], [3.371, 1.207, 18.625], [10.175, 8.528, 20.675], [0.417, 3.835, 18.56], [0.576, 3.293, 20.821], [10.73, 7.019, 16.408], [7.209, 0.294, 18.703], [4.74, 8.566, 20.6], [0.617, 2.245, 11.279], [9.632, 2.775, 13.702], [7.791, 8.964, 16.72], [5.967, 4.624, 17.747], [10.01, 1.581, 20.501], [2.455, 8.375, 16.869], [2.499, 3.291, 14.846], [3.041, 0.924, 16.679], [3.13, 7.047, 13.501], [4.554, 6.819, 18.794], [3.674, 4.982, 18.821], [5.519, 7.243, 16.235], [10.175, -0.296, 12.787], [3.186, 5.108, 13.879], [10.033, 5.032, 20.733], [8.95, 5.707, 13.443], [0.152, 6.506, 18.82], [0.511, 5.309, 17.581], [6.532, 6.559, 14.017], [2.406, 9.39, 14.29], [2.307, 7.914, 20.371], [8.553, 8.141, 14.321], [0.557, 3.463, 14.558], [4.926, 1.121, 14.296], [6.179, 5.327, 16.178], [0.818, 1.611, 15.017], [9.554, 0.736, 14.343], [2.982, 1.167, 14.742], [8.833, 1.189, 16.479], [4.695, -0.371, 18.682], [8.524, -0.1, 17.645], [7.749, 6.362, 16.322], [6.966, 7.967, 15.358]]}, "run_times": ["melt and quench of 2 cells with the learned potential PET-MAD, 64 runs (186 atoms): 4,592 to 6,851 s each on 4 vCPUs (AMD EPYC).", "r²SCAN relaxation, 128 runs (186 atoms): 148 to 1,033 s each on 16 vCPUs (AMD EPYC, Intel Xeon).", "HSE06 single point, 4 runs (186 atoms): 611 to 1,264 s each on 16 vCPUs (AMD EPYC, Intel Xeon)."]}